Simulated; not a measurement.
{"series": "Ions by the loss of dmamp from MF(dmamp), in the gas", "what_changes": "the central atom, M", "about": "These values are gathered from the members' own records, and the series may have further members that aren't given here. A pair of members is compared in the methods that have both. The methods disagree on it if two put it in opposite orders, each by more than any stated margin, and it's otherwise too close to tell if one is within that margin. Signs are counted likewise. A percentage is null where the mean size is within the margin. Agreement between methods doesn't show that they're right.", "quantities": [{"quantity": "the threshold at 0 K of dissociative attachment, with the electron on what is lost, in eV", "methods_and_checks": ["A threshold is the least energy that an electron has to bring for the parts at rest, with no barrier or resonance calculated, and a negative one means that the step gives out energy. Single points in PySCF, in a triple-zeta basis with diffuse functions (quadruple zeta for CCSD(T)), on ωB97X-D3(BJ) structures, with a shared spin–orbit shift and, unless the value is vertical, zero-point energy. A member may never have been made. Each ion has the lowest form that any start reached. Other isomers weren't searched for, and may lie lower. Thresholds of attachment aren't checked against measurements."], "members": [{"member": "e⁻ + NiF(dmamp) → NiF + dmamp⁻", "note": "In r²SCAN-D4, NiF slid away from the electronic state that it started in.", "ωB97M-V": 2.61, "PBE0-D3(BJ)": 2.8, "r²SCAN-D4": 2.99, "B2GP-PLYP-D3(BJ)": 2.38}, {"member": "e⁻ + GeF(dmamp) → GeF + dmamp⁻", "ωB97M-V": 2.8, "PBE0-D3(BJ)": 2.78, "r²SCAN-D4": 2.76, "B2GP-PLYP-D3(BJ)": 2.92}, {"member": "e⁻ + SnF(dmamp) → SnF + dmamp⁻", "ωB97M-V": 2.39, "PBE0-D3(BJ)": 2.35, "r²SCAN-D4": 2.34, "B2GP-PLYP-D3(BJ)": 2.51}], "agreement": {"margin": 0.05, "all methods": {"on_each_member's_sign": {"agree": 3, "disagree": 0}, "on_each_pair's_order": {"agree": 1, "disagree": 2}}, "PBE0-D3(BJ) against ωB97M-V": {"on_each_member's_sign": {"agree": 3, "disagree": 0}, "on_each_pair's_order": {"agree": 2, "disagree": 0, "too_close_to_tell": 1}, "mean_difference": 0.0433, "mean_absolute_difference_as_percent_of_the_mean_size": 3.2, "mean_absolute_difference_in_changes_between_members_as_percent_of_their_mean_size": 56.1}, "r²SCAN-D4 against ωB97M-V": {"on_each_member's_sign": {"agree": 3, "disagree": 0}, "on_each_pair's_order": {"agree": 2, "disagree": 1}, "mean_difference": 0.0967, "mean_absolute_difference_as_percent_of_the_mean_size": 6.0, "mean_absolute_difference_in_changes_between_members_as_percent_of_their_mean_size": 104.9}, "B2GP-PLYP-D3(BJ) against ωB97M-V": {"on_each_member's_sign": {"agree": 3, "disagree": 0}, "on_each_pair's_order": {"agree": 2, "disagree": 1}, "mean_difference": 0.00333, "mean_absolute_difference_as_percent_of_the_mean_size": 6.0, "mean_absolute_difference_in_changes_between_members_as_percent_of_their_mean_size": 85.4}}}, {"quantity": "the threshold at 0 K of dissociative ionisation, in eV", "methods_and_checks": ["A threshold is the least energy that an electron has to bring for the parts at rest, with no barrier or resonance calculated, and a negative one means that the step gives out energy. Single points in PySCF, in a triple-zeta basis with diffuse functions (quadruple zeta for CCSD(T)), on ωB97X-D3(BJ) structures, with a shared spin–orbit shift and, unless the value is vertical, zero-point energy. A member may never have been made. Each ion has the lowest form that any start reached. Other isomers weren't searched for, and may lie lower. The check that follows covers only the members that are marked as within it. On 16 measured thresholds of dissociative ionisation (of halomethanes, three hydrides and three carbonyls), ωB97M-V is off by a mean of 0.25 eV (2.1%), which passes the limit of 3% that was set beforehand, as do its trends."], "members": [{"member": "e⁻ + NiF(dmamp) → NiF⁺ + dmamp + 2 e⁻", "ωB97M-V": 13.77, "PBE0-D3(BJ)": 13.64, "r²SCAN-D4": 13.83, "B2GP-PLYP-D3(BJ)": 14.01}, {"member": "e⁻ + GeF(dmamp) → GeF⁺ + dmamp + 2 e⁻", "ωB97M-V": 12.16, "PBE0-D3(BJ)": 12.08, "r²SCAN-D4": 12.08, "B2GP-PLYP-D3(BJ)": 12.43}, {"member": "e⁻ + SnF(dmamp) → SnF⁺ + dmamp + 2 e⁻", "ωB97M-V": 11.56, "PBE0-D3(BJ)": 11.37, "r²SCAN-D4": 11.36, "B2GP-PLYP-D3(BJ)": 11.76}], "agreement": {"margin": 0.05, "all methods": {"on_each_member's_sign": {"agree": 3, "disagree": 0}, "on_each_pair's_order": {"agree": 3, "disagree": 0}}, "PBE0-D3(BJ) against ωB97M-V": {"on_each_member's_sign": {"agree": 3, "disagree": 0}, "on_each_pair's_order": {"agree": 3, "disagree": 0}, "mean_difference": -0.133, "mean_absolute_difference_as_percent_of_the_mean_size": 1.1, "mean_absolute_difference_in_changes_between_members_as_percent_of_their_mean_size": 5.0}, "r²SCAN-D4 against ωB97M-V": {"on_each_member's_sign": {"agree": 3, "disagree": 0}, "on_each_pair's_order": {"agree": 3, "disagree": 0}, "mean_difference": -0.0733, "mean_absolute_difference_as_percent_of_the_mean_size": 0.9, "mean_absolute_difference_in_changes_between_members_as_percent_of_their_mean_size": 11.8}, "B2GP-PLYP-D3(BJ) against ωB97M-V": {"on_each_member's_sign": {"agree": 3, "disagree": 0}, "on_each_pair's_order": {"agree": 3, "disagree": 0}, "mean_difference": 0.237, "mean_absolute_difference_as_percent_of_the_mean_size": 1.9, "mean_absolute_difference_in_changes_between_members_as_percent_of_their_mean_size": 3.2}}}, {"quantity": "the threshold at 0 K of dissociative attachment, with the electron on what remains, in eV", "methods_and_checks": ["A threshold is the least energy that an electron has to bring for the parts at rest, with no barrier or resonance calculated, and a negative one means that the step gives out energy. Single points in PySCF, in a triple-zeta basis with diffuse functions (quadruple zeta for CCSD(T)), on ωB97X-D3(BJ) structures, with a shared spin–orbit shift and, unless the value is vertical, zero-point energy. A member may never have been made. Each ion has the lowest form that any start reached. Other isomers weren't searched for, and may lie lower. Thresholds of attachment aren't checked against measurements."], "members": [{"member": "e⁻ + NiF(dmamp) → NiF⁻ + dmamp", "note": "The methods disagree on the spin of NiF⁻: the singlet is lower in B2GP-PLYP-D3(BJ), by up to 0.20 eV. The relaxed NiF⁻ is taken as the triplet in every method. In ωB97M-V, NiF⁻ slid away from the electronic state that it started in.", "ωB97M-V": 3.12, "PBE0-D3(BJ)": 3.02, "r²SCAN-D4": 3.04, "B2GP-PLYP-D3(BJ)": 3.45}, {"member": "e⁻ + GeF(dmamp) → GeF⁻ + dmamp", "ωB97M-V": 3.82, "PBE0-D3(BJ)": 3.47, "r²SCAN-D4": 3.32, "B2GP-PLYP-D3(BJ)": 4.03}, {"member": "e⁻ + SnF(dmamp) → SnF⁻ + dmamp", "ωB97M-V": 3.28, "PBE0-D3(BJ)": 2.93, "r²SCAN-D4": 2.8, "B2GP-PLYP-D3(BJ)": 3.49}], "agreement": {"margin": 0.05, "all methods": {"on_each_member's_sign": {"agree": 3, "disagree": 0}, "on_each_pair's_order": {"agree": 2, "disagree": 1}}, "PBE0-D3(BJ) against ωB97M-V": {"on_each_member's_sign": {"agree": 3, "disagree": 0}, "on_each_pair's_order": {"agree": 2, "disagree": 1}, "mean_difference": -0.267, "mean_absolute_difference_as_percent_of_the_mean_size": 7.8, "mean_absolute_difference_in_changes_between_members_as_percent_of_their_mean_size": 35.7}, "r²SCAN-D4 against ωB97M-V": {"on_each_member's_sign": {"agree": 3, "disagree": 0}, "on_each_pair's_order": {"agree": 2, "disagree": 1}, "mean_difference": -0.353, "mean_absolute_difference_as_percent_of_the_mean_size": 10.4, "mean_absolute_difference_in_changes_between_members_as_percent_of_their_mean_size": 60.0}, "B2GP-PLYP-D3(BJ) against ωB97M-V": {"on_each_member's_sign": {"agree": 3, "disagree": 0}, "on_each_pair's_order": {"agree": 2, "disagree": 0, "too_close_to_tell": 1}, "mean_difference": 0.25, "mean_absolute_difference_as_percent_of_the_mean_size": 7.3, "mean_absolute_difference_in_changes_between_members_as_percent_of_their_mean_size": 17.1}}}]}